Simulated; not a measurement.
{"formula": "La2MgZnTe5", "space_group": "Cmc2_1", "property": "point defect", "of": {"defect": "Mg on Zn's site"}, "method": {"name": "r²SCAN+rVV10 supercell at one k-point, searched from several starting structures in PBEsol, corrected for its size, and set against HSE06's band edges", "program": "VASP 6.6.1, with our DFT code for the band edges and the permittivity, and pydefect 0.10.1 for the correction"}, "notes": ["Charges from +2 to −2 were calculated, in a supercell of 54 atoms whose images lie 11.5 Å apart. There, at one mean-value k-point, away from Γ, VASP relaxed 15 defect structures with PBEsol, and then, with r²SCAN+rVV10, the best at each charge that the defect held. A relaxation stops, often at its first step in the second functional, once it is predicted to gain under 4 meV more in the first or 8 meV in the second, and that gain is counted. One that runs out of steps may have up to 50 meV left. The size correction (after Kumagai and Oba) uses a static permittivity of 19 to 20 by axis.", "An electron that might trap itself beside it wasn't sought. Only the nearest neighbours are listed, so longer bonds may be left out.", "The remaining notes are on the crystal's structure and ground state.", "Without spin–orbit coupling, a narrow gap in r²SCAN+rVV10 of a compound of Sb, Te, Hg or Tl can be too wide as well as too narrow.", "With spin–orbit coupling a gap in r²SCAN+rVV10 is usually too narrow, so it needn't be nearer the real one than the gap without."], "caution": "Some of these results are doubtful; see the notes after them.", "values": {"host_band_gap_eV": 1.37, "stable_charges": [0], "transition_levels": [], "formation_energy_with_fermi_level_at_valence_band_top_eV": {"0": 0.21}, "formation_energy_with_fermi_level_in_mid_gap_eV": 0.21, "growth_for_these_energies": {"favours_the_defect": "most", "chemical_potentials_from_elements_at_0_K_eV": {"Mg": -1.63, "Zn": -0.64}, "in_equilibrium_with": ["the phases into which the crystal would decompose, in its place", "solid MgTe from the Materials Project", "solid ZnTe from the Materials Project"]}}, "structure": {"cell": {"a": 4.366, "b": 19.011, "c": 12.95}, "sites": [["La", "4a", 0, 0.1132, 0], ["La", "4a", 0, 0.1307, 0.3839], ["Mg", "4a", 0, 0.2025, 0.6738], ["Zn", "4a", 0, 0.4367, 0.2318], ["Te", "4a", 0, 0.0468, 0.6246], ["Te", "4a", 0, 0.2861, 0.0231], ["Te", "4a", 0, 0.3103, 0.3335], ["Te", "4a", 0, 0.3544, 0.688], ["Te", "4a", 0, 0.4977, 0.9078]], "relaxed_in": "r²SCAN+rVV10", "starting_structure": "a calculated one from the Alexandria database"}, "ground_state": {"method": "r²SCAN+rVV10", "program": "our DFT code", "energy_above_hull_meV_per_atom": 21, "magnetic_order": "none"}, "notes_on_the_results": {"notes": ["Aligned by the mean electrostatic potential, HSE06's valence-band top lies 0.24 eV below r²SCAN+rVV10's, and its conduction-band bottom 0.07 eV above r²SCAN+rVV10's, whose gap is 1.06 eV with the supercell's settings. These values leave out spin–orbit coupling, which narrows the ground state's gap by 0.20 eV. Unless it is said below, a deep level stays put while those edges move, so its depth changes by that edge's shift.", "The defect is neutral at every Fermi level, with no level in the gap.", "At a charge of 0, it has 4 Te at 2.70 to 2.82 Å, where Zn had 4 Te at 2.60 to 2.74 Å.", "These energies put the crystal 21 meV per atom above its competing phases of other formulas, which is within the functional's error, so it is taken as level with them, which narrows the chemical potentials' range or fixes them.", "Much of the conduction-band bottom lies on La, whose 4f levels r²SCAN+rVV10 misplaces, so the defect's levels are less sure than usual."], "on_the_method": {"known_error": "This sort of defect wasn't checked systematically, but donors' levels deeper than 0.1 eV were 0.4 eV from measured ones on average, and anion vacancies' 0.6 eV; formation energies were 0.5 eV off for Schottky and Frenkel pairs, nearly all in halides, and a like calculation of neutral oxygen vacancies was 0.8 eV off."}}, "run_times": {"this_property": ["Our DFT code, r²SCAN single point, 2 runs (18 atoms): 21 s (20 k-points) and 51 s (80 k-points) on 4 vCPUs (AMD EPYC).", "Our DFT code, r²SCAN single point with band energies (18 atoms, 20 k-points, bands at 48 k-points): 22 s on 16 vCPUs (AMD EPYC).", "Our DFT code, r²SCAN single point with band energies, 2 runs (18 atoms): 28 s (60 k-points, bands at 4 k-points) and 34 s (20 k-points, bands at 16 k-points) on 4 vCPUs (AMD EPYC).", "Our DFT code, HSE06 single point with band energies (18 atoms, 48 k-points, bands at 1 k-point): 13 min on 32 vCPUs (AMD EPYC).", "Our DFT code, r²SCAN DFPT Γ-point phonons, permittivity and Born charges with their ground state (18 atoms, 81 k-points, further k-points of its own for the field's response): 5.0 min on 16 vCPUs (AMD EPYC).", "pydefect, finite-size charge corrections, 12 runs: 2 to 3 s each on 4 vCPUs (Intel Xeon), summing to 25 s.", "Its runs, timed or not, include those on the perfect crystal, and any on an element, but not those behind its hull of competing phases."]}}